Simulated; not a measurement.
{"formula": "Sr4Rh2Zn3", "space_group": "C2/m", "property": "electric field gradients and quadrupole couplings", "method": {"name": "r²SCAN", "program": "dft", "known_error": "In our tests on 74 crystals, 83 quadrupole couplings of various elements lay typically 10% from the measured ones, and within 25% four times in five, though small ones can be far off."}, "notes": ["The gradients are for atoms at rest. Vzz is the tensor's principal value of largest size. A coupling is the size of eQVzz/h, for the isotope's tabulated quadrupole moment Q (Stone, IAEA, INDC(NDS)-0833, 2021). A site's number counts its element's sites in the structure's order."], "caution": "Some of these results are doubtful; see the notes after them.", "values": {"sites": {"Sr1": {"Vzz_1e21_V_per_m2": -4.25, "asymmetry": 0.23, "isotope": "87Sr", "quadrupole_coupling_size_MHz": 31.4, "highest_NQR_line_MHz": 5.21}, "Sr2": {"Vzz_1e21_V_per_m2": -4.26, "asymmetry": 0.58, "isotope": "87Sr", "quadrupole_coupling_size_MHz": 31.4, "highest_NQR_line_MHz": 5.09}, "Rh": {"Vzz_1e21_V_per_m2": 8.47, "asymmetry": 0.71}, "Zn1": {"Vzz_1e21_V_per_m2": 7.5, "asymmetry": 0.3, "Vzz_axis": "at 88° to its shortest bond (to Rh)", "isotope": "67Zn", "quadrupole_coupling_size_MHz": 22.1, "highest_NQR_line_MHz": 6.52}, "Zn2": {"Vzz_1e21_V_per_m2": 6.12, "asymmetry": 0.72, "Vzz_axis": "at 86° to its shortest bond (to Rh)", "isotope": "67Zn", "quadrupole_coupling_size_MHz": 18.0, "highest_NQR_line_MHz": 5.0}}}, "structure": {"cell": {"a": 16.585, "b": 4.107, "c": 7.562, "beta": 110.09}, "sites": [["Sr", "4i", 0.2304, 0, 0.1897], ["Sr", "4i", 0.4285, 0, 0.6302], ["Rh", "4i", 0.4125, 0, 0.0477], ["Zn", "2a", 0, 0, 0], ["Zn", "4i", 0.0968, 0, 0.7649]], "relaxed_in": "r²SCAN", "starting_structure": "a calculated one from the Alexandria database"}, "ground_state": {"method": "r²SCAN", "program": "dft", "energy_above_hull_meV_per_atom": 36, "magnetic_order": "none"}, "notes_on_the_results": {"notes": ["At Sr1, Sr2 and Rh, a coarser mesh of k-points may change the gradient by up to a quarter, or by 0.04 × 10²¹ V/m² where it is small."]}, "run_times": {"this_property": ["r²SCAN single point with electric field gradients, 2 runs (9 atoms): 25 s (960 k-points) and 38 s (1,760 k-points) on 16 vCPUs (AMD EPYC)."]}}